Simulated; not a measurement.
{"fragment": "Ni", "formula": "Ni", "covered_by": "Si*, 16 in the cell, or 15.3 a nm²", "face": "δ-Ni₂Si(100)", "about": "Part of a network of reactions for the thermal atomic layer deposition of Ni2Si on itself. The slab was cut from the crystal at rev-vdW-DF2's lattice (a = 5.016, b = 3.715, c = 7.040 Å), and is 6.9 Å thick, with its lowest 44% of atoms held and Ni outermost. In rev-vdW-DF2 it had the lowest surface energy, by only 1 to 3%, of 57 endings of 9 low-index faces that aren't polar, each in its smallest cell, at chemical potentials midway between those of the film's equilibria with its two neighbouring solids. In rev-vdW-DF2's tests of this slab with Cl, CO and an adatom, a finer k-mesh than the energies' moved an energy of adsorption by up to 0.007 eV (0.5%), a wider cell (where the site was the same) by 0.009 eV (0.7%), and more held layers by 0.07 eV (5.0%), where the percentages are of those energies' mean size. The film is taken to be this form of the crystal, though it may grow in another, or be amorphous.", "method": "Plane-wave PAW DFT in our DFT code. rev-vdW-DF2 made the structures and vibrations, from starts that learned potentials proposed, and r²SCAN+rVV10, optB88-vdW and RPBE are single points on those structures. optB88-vdW is close kin to rev-vdW-DF2, so their agreement shows little. RPBE has no dispersion, so it binds large fragments too weakly, to the slab and to each other. A star marks what is adsorbed. Energies are electronic, with no zero-point energy unless they say so. PET-MAD ran with D3 dispersion. The slab is Ni48Si24, with its lowest 32 atoms held, in a cell of 1.05 nm² by 22.5 Å, with a dipole correction. Its k-mesh is 2×2 shifted for structures and 3×3 for energies, which are extrapolated from a Gaussian smearing of 0.2 eV. Each energy had a search for lower electronic states. rev-vdW-DF2's also tested for a magnet, and the other methods have spin only where it found one. In a bond or a structure the slab's atoms are marked (s) and the layer's (l), and z is from the slab's highest atom under the layer alone. Atoms count as bonded within 1.22 times the sum of their covalent radii plus 0.1 Å, and hollows of different stacking aren't told apart. Wavenumbers are with the slab held still, so by the reduced mass the stretch of a bond to one of its atoms is too low, by up to about half where that atom is much the lighter. The layer is held still too, so the stretch of a heavy atom's bond to one of its light atoms can be several times too low. The layer serves as the surface. Its atoms stay near their places in the lowest arrangement found in which all touch the slab, and none of the slab's moves by over about 1.8 Å. Each energy is taken against that layer alone. Whatever the equation names is added to the whole layer. Whether such a layer would form, or last at a process's temperature, isn't tested here.", "the_layer_alone_in_rev-vdW-DF2": {"copies_by_their_bonds": {"Si to 3 Ni and 2 Si": 5, "Si to 1 Ni": 4, "Si to 2 Ni": 3, "Si to 2 Ni and 1 Si": 2, "Si to 3 Ni and 3 Si": 1, "Si to 3 Ni": 1}, "contacts_of_bonding_length_between_copies": {"Si–Si": 23}}, "known_errors": ["Against 9 binding energies of H, O and small molecules on Ru, Rh and Ir, derived from measurements, the mean absolute error was 0.33 eV (29% of the mean size) in rev-vdW-DF2, 0.49 (43%) in r²SCAN+rVV10, 0.33 (29%) in optB88-vdW and 0.29 (25%) in RPBE. In rev-vdW-DF2, all of them were too strong. RPBE's error is mostly that of NH₃ and two alkanes, which it binds too weakly or not at all. In rev-vdW-DF2, 7 differences between them of over 0.2 eV (0.61 on average) were 25% off, and 100% had the right sign. So rev-vdW-DF2 missed our pass mark (0.2 eV and 25%, with differences under 50% off and 85% right in sign). Trends between faces are barely tested. No measured case had a halogen, a precursor or a large ligand, or was on Mo or a compound.", "That check is of clean faces. Among spectators only two values were checked, water's binding among O on Ru and CO's barrier to burning among O on Rh (with 0.44 of a layer, against the measured 0.5), and the mean absolute error was 0.18 eV (20% of the mean size) in rev-vdW-DF2, 0.33 (37%) in r²SCAN+rVV10, 0.18 (21%) in optB88-vdW and 0.27 (30%) in RPBE. These are too few for a pass.", "A lower arrangement may exist. A fragment that is no step's reactant has seldom had such a start.", "Of 161 random states and tops on covered faces, a search twice as long from another seed found one lower by over 0.1 eV for 29 (18%), by 1.12 eV at most, and only a higher one for 25. It found one for 1 of the 2 that had none.", "In 14 random cases with no spin in the narrower cells, VASP's r²SCAN+rVV10 gave the saddles' heights over their two ends within 0.008 eV of this program's on average (1.0% of their mean size), and 0.04 eV at worst."], "search": "The learned potential PET-MAD relaxed 32 starts. Another learned potential relaxed the lowest again, with more starts. DFT relaxed 3 of the proposed structures.", "reaction": "Ni(solid) → Ni*", "its_energy_eV": {"covered": {"rev-vdW-DF2": -0.46, "r²SCAN+rVV10": -0.46, "optB88-vdW": -0.33, "RPBE": -0.5, "range": "0.17 eV, 39% of their mean size (0.13 eV without RPBE)", "signs": "agree"}, "clean": {"rev-vdW-DF2": 0.06, "r²SCAN+rVV10": 0.2, "optB88-vdW": 0.02, "RPBE": -0.08}}, "rise_from_the_clean_face_eV": {"rev-vdW-DF2": -0.52, "r²SCAN+rVV10": -0.66, "optB88-vdW": -0.35, "RPBE": -0.42, "range": "0.31 eV, 64% of their mean size (0.31 eV without RPBE)", "signs": "agree"}, "in_rev-vdW-DF2": {"bonded": "Ni to 3 Ni and 6 Si", "bonded_on_the_clean_face": "Ni to 4 Ni and 3 Si", "bonds_to_the_slab_Å": {"Ni1–Si(l)": [2.29, 2.31, 2.32, 2.59, 2.77], "Ni1–Si(s)": [2.34], "Ni1–Ni(s)": [2.55, 2.6, 2.72]}, "bader_charge_e": -0.34, "work_function_eV": {"the_layer_alone": 4.84, "with_it": 4.83}, "wavenumbers_cm-1": "155 165 217", "structure_Å": "Ni1 0.00 0.00 1.24; Si(s) -0.20 0.14 -1.08; Ni(s) 2.08 -0.13 -0.31; Ni(s) -2.41 0.42 0.05; Ni(s) 0.19 -2.24 0.03; Si(l) 1.80 -1.42 1.61; Si(l) -0.16 -2.45 2.53; Si(l) 1.26 1.84 0.65; Si(l) -1.93 -1.72 1.03; Si(l) -1.09 1.91 1.88"}, "run_times": ["a search for a fragment's layers with the learned potential PET-MAD (97 atoms): 3,870 s on 16 vCPUs (AMD EPYC).", "anneals by molecular dynamics, and relaxations with a learned potential, and not DFT (88 atoms): 92 s on one shared H100.", "relaxations with a learned potential, and not DFT, 2 runs (88 to 89 atoms): 1 to 4 s each on one shared H100.", "rev-vdW-DF2 relaxation of a slab in our DFT code, 8 runs (88 to 89 atoms): 44 to 220 s each on 16 vCPUs (AMD EPYC, Intel Xeon).", "rev-vdW-DF2 single point on a slab in our DFT code, with a search for lower electronic states, 3 runs (88 to 89 atoms): 33 to 867 s each on 16 vCPUs (AMD EPYC, Intel Xeon).", "a search for a fragment's poses with the learned potential PET-MAD (89 atoms): 80 s on 16 vCPUs (AMD EPYC).", "r²SCAN+rVV10 single point on a slab in our DFT code, with a search for lower electronic states, 2 runs (88 to 89 atoms): 173 to 183 s each on 16 vCPUs (AMD EPYC, Intel Xeon).", "optB88-vdW single point on a slab in our DFT code, with a search for lower electronic states, 2 runs (88 to 89 atoms): 62 to 71 s each on 16 vCPUs (AMD EPYC).", "RPBE single point on a slab in our DFT code, with a search for lower electronic states, 2 runs (88 to 89 atoms): 34 to 36 s each on 16 vCPUs (AMD EPYC).", "rev-vdW-DF2 force constants of an adsorbate by finite differences in our DFT code (89 atoms): 225 s on 16 vCPUs (Intel Xeon)."]}